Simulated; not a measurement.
{"material": "amorphous Al₀.₈In₀.₂O₁.₅ on GaN", "family": "amorphous insulators on GaN and silicon carbide", "design": {"channel": "GaN", "host": "Al", "guest": "In", "share": 0.2, "nitrogen": 0}, "what": "band alignment of amorphous Al₀.₈In₀.₂O₁.₅ on GaN(0001)", "method": "The line-up is the mean of 10 stacks in r²SCAN, and the insulator's edges are the median of 6 vibrating cells in dielectric-dependent PBE0. All were quenched with the learned potential PET-MAD. The channel's edges are HSE06's, with spin–orbit coupling. The code is our DFT code, but for the channel's lattice and spin–orbit shift and the permittivity, which are VASP's. The interfaces are abrupt, with no interlayer. A stack has a gap if r²SCAN gives it over 0.3 eV at its one k-point. The others are averaged in, and the barriers are unsound if they are the majority. VASP is version 6.6.1, in our patched build r9 for the channel, and our patched build r10 for the permittivity. Stacks and cells of the glass are tested by their structures, with limits of our own, and those that fail are left out of the means. A stack fails if no chain of bonds leads through its insulator, if it holds a molecule of N₂, or if it partly crystallised. A cell of the glass fails for either of the last two reasons, and also counts as partly crystallised if neighbouring cations' bond-order vectors q₆ overlap by over 0.5 on average. One with a bond between two anions is also run in r²SCAN on 2×2×2 k-points, and fails unless it has a gap of at least 0.5 eV there. Any that fail several tests are counted under only one. The method's own check against measurements was made without these tests. PET-MAD gives forces in two ways, as the gradient of its energy and by a quicker direct prediction, which needn't agree with it. The glass alone was quenched with the gradient. The stacks, and the glasses in the method's own check against measurements, were quenched with the direct forces. On average, the middles of the stacks' films are 92% as dense as the glass. The optical permittivity is from r²SCAN in VASP.", "check_against_measurements": {"summary": "Barriers for holes were compared with 18 photoemission values from three groups, mostly of simple oxides on GaN. A change of insulator within one group's values was 0.63 eV off, against 1.03 eV for predicting no change, but among the metal oxides alone it was hardly better than predicting no change. Barriers for electrons failed the same check (1.6 eV off, no better than no change), and oxynitrides, the interface's own dipole and the other properties are unchecked.", "properties": {"barrier for holes": {"bar": "missed, with an error in a change of 0.63 eV, where 0.5 was allowed and predicting no change gives 1.03", "least_change_taken_as_resolved": "0.65 eV"}}, "failed": {"barrier for electrons": "an error in a change of 1.63 eV, against a bar of 0.50 and 1.60 for predicting no change"}}, "known_limit": "Against 12 measured cases on GaN and SiC, ten of this method's conduction edges were within about 0.8 eV, as often high as low. MgO's was about 3 eV too low, and that of an oxide of Al and Ti 1.5 eV too high. So a change in the barrier for electrons between insulators was no better than predicting none.", "caveats": ["By our own rule, a cell is partly crystallised if its cations' strongest Bragg peak is over half a perfect crystal's. Glassy ones have 0.15 to 0.4 of it, and some lie between.", "The hybrid's gaps of these glasses can miss those of real films by about 2 eV either way. Silica's is 9.9 eV against a measured 8.9 (Afanas'ev and Stesmans, 2000), and MgO's barriers on GaN are 2.3 eV for holes and 0.1 for electrons, against a measured 1.2 and 2.8 (Supardan and colleagues, 2019)."], "against_photoemission": "This very pair wasn't compared. In the check's Al₂O₃ on GaN, the insulator's conduction edge over the channel's valence edge is 0.13 eV above the median of 3 series of measurements (whose values span 0.8 eV), and the barrier for holes is within 0.1 eV of the median of 2 series of measurements (whose values span 0.8 eV). This design may miss by another amount.", "percent_of_stacks_with_a_gap": 100.0, "channel_gap_ev": 3.154, "values": {"electron_barrier_ev": 0.966, "hole_barrier_ev": 1.386, "insulator_gap_ev": 5.506, "density_g_cm3": 3.86, "optical_permittivity": 2.998}, "standard_errors_of_sampling": {"electron_barrier_ev": 0.127, "hole_barrier_ev": 0.09, "insulator_gap_ev": 0.155, "density_g_cm3": 0.043, "optical_permittivity": 0.025}, "tests_of_the_structures": {"stacks": {"calculated": 10, "passed": 10}, "cells_of_the_glass": {"calculated": 6, "passed": 6}}, "definitions": "The barrier for holes is the channel's valence edge less the insulator's, and that for electrons is the insulator's conduction edge less the channel's. By our own rule, the glass's valence edge passes over one filled level for every 20 anions, which in oxides usually puts it 0.2 to 0.7 eV under the highest, and with nitrogen can put it further. Its conduction edge passes over up to as many empty levels that are spread over fewer than ten atoms.", "run_times": ["r²SCAN and HSE06 on the channel's crystal in our DFT code (4 atoms): 11 s on 16 vCPUs (Intel Xeon).", "melt and quench of the insulator on the channel with PET-MAD, 10 runs (302 atoms): 813 to 5,511 s each on 16 vCPUs (AMD EPYC, Intel Xeon).", "r²SCAN relaxation of the stack in our DFT code, 10 runs (392 atoms): 219 to 1,304 s each on 16 vCPUs (AMD EPYC, Intel Xeon).", "melt, quench and vibrations of the glass with PET-MAD, on its energy's gradient, 6 runs (125 atoms): 5,043 to 5,332 s each on 4 vCPUs (AMD EPYC).", "r²SCAN relaxation of the glass in our DFT code, 6 runs (125 atoms): 75 to 488 s each on 16 vCPUs (AMD EPYC, Intel Xeon).", "levels of the glass in our DFT code, once with HSE06 and twice with dielectric-dependent PBE0, 6 runs (125 atoms): 154 to 450 s each on 16 vCPUs (AMD EPYC, Intel Xeon)."]}